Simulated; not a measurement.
{"reaction": "BH(NMe2)2 → B(NMe2)2 + H", "what": "Loss of H from bis(dimethylamino)borane as a radical, in the gas", "ligands": {"NMe2": "dimethylamido"}, "about": "Each species is calculated as one uncharged molecule in vacuum, in its lowest form found, whatever its form in a real solid, liquid or vapour. Molecules are chosen to fill series, and some have never been made.", "series": ["Loss of H from MH(NMe2)2 as a radical, in the gas", "Loss of X from B(NMe2)2X as a radical, in the gas", "Loss of H from BHZ2 as a radical, in the gas", "Loss of H from BHₙ(NMe2)₃₋ₙ as a radical, in the gas"], "method": {"program": "The DFT code, in Gaussian basis sets, with all electrons and scalar relativity (X2C).", "structures": "Shapes, conformers and spins were searched with the learned potential OrbMol-v2. The lowest few of each spin were then relaxed in PBE0-D3(BJ), which also gave the harmonic vibrations. That used x2c-TZVPPall on C and H, and the energies' basis on other atoms.", "energies": "Single points on those structures, each with a search for lower electronic states, in x2c-TZVPPall (quadruple zeta from K on) with added diffuse functions, and with no counterpoise correction. Open shells are unrestricted, and so is a singlet where that lowers it. Each species has the spin that is lowest in ωB97M-V, which is the main method. ωB97M(2) is a double hybrid.", "CCSD(T)": "On restricted Hartree–Fock orbitals, in x2c-TZVPPall, plus MP2's change on going to x2c-QZVPPall with added diffuse functions. Hf to Hg instead have cc-pwCVTZ-PP and cc-pwCVQZ-PP, with core potentials. The valence is correlated, with any shells just under it, and the rest is frozen. It isn't extrapolated to a complete basis.", "thermal_terms": "An ideal gas at 1 bar, of rigid rotors with PBE0-D3(BJ)'s unscaled harmonic vibrations. The entropy of modes under about 100 cm⁻¹ is damped by Grimme's formula. Only one conformer counts, so entropies and free energies of floppy molecules are rough. All the methods share these terms, and the spin–orbit shift.", "charges_and_bond_orders": "Intrinsic charges and spin populations come from the DFT code's own form of intrinsic atomic orbitals, and bond orders are Wiberg–Mayer indices in similar orbitals.", "spin_orbit_coupling": "Only degenerate radicals' first-order lowering is counted, from their PBE0 orbitals, or for a free atom from the DFT code's built-in PBE atom."}, "check_against_measurements": "This reaction counts as unchecked, as the check had too few cases like it. On 36 measured main-group bond enthalpies (nearly all to H, halogens or alkyls, and none of them to Ga or In), ωB97M-V is off by a mean of 10 kJ/mol (3.1%), and passes the marks that were set beforehand.", "check_of_the_search": "Of 139 random reactions that were searched again, with 2.5 times the effort and other random starts, 0 of 263 species and 2 of 32 saddles came out over 4 kJ/mol lower. The largest fall in a barrier was 41 kJ/mol (13%). The reaction enthalpies moved by a mean of 0.1 kJ/mol (0.04%). That leaves out 1 whose repeat hadn't ended.", "products_less_reactants": {"enthalpy_at_298_K_kJ_per_mol": {"ωB97M-V": 449.1, "PBE0-D3(BJ)": 423.6, "r²SCAN-D4": 419.7, "ωB97M(2)": 444.8, "CCSD(T)": 442.7}, "agreement": "The 5 values agree on its sign. They span 29 kJ/mol, or 7% of ωB97M-V's.", "its_parts_kJ_per_mol": {"ωB97M-V electronic energy": 471.6, "spin–orbit shift": 0.0, "PBE0-D3(BJ) zero-point energy": -28.9, "heating to 298 K": 6.4}, "PBE0-D3(BJ)_entropy_at_298_K_J_per_mol_K": 122, "ωB97M-V_Gibbs_energy_at_1_bar_kJ_per_mol": {"298 K": 413, "500 K": 387, "700 K": 361}, "D3(BJ)_dispersion's_part_of_PBE0's_value_kJ_per_mol": 1.0}, "the_broken_bond_in_PBE0-D3(BJ)": {"ligand": "H", "distances_Å": {"B–H": 1.202}, "bond_order": 0.95, "relaxed_force_constant_N_per_m": 356, "ligand's_intrinsic_charge_e": -0.02, "ligand's_Bader_charge_e": -0.64, "electronic_energy_to_part_the_unrelaxed_fragments_kJ_per_mol": 449, "their_relaxation_afterwards_kJ_per_mol": {"the rest": -3, "the ligand": 0}}, "ceilings_on_the_rate": {"method": "A rough ceiling, as no path was searched: the equilibrium constant, times the rate at which the two products would rejoin if every collision of hard spheres 5 Å across did so, and at most kT/h. A barrier to rejoining, a change of spin or the need to line up makes the real rate lower, perhaps by powers of ten. It's the forward rate alone, in the high-pressure limit, so a small molecule at a reactor's pressure can be far slower, and a surface far faster. The rates aren't checked against measurements, and an error of 10 kJ/mol changes one 8-fold at 300 °C. The methods share their entropies, whose error can be tenfold too, and isn't in the spread.", "200 °C": {"log10_of_the_rate_per_s": {"ωB97M-V": -32.5, "PBE0-D3(BJ)": -29.7, "r²SCAN-D4": -29.3, "ωB97M(2)": -32.1, "CCSD(T)": -31.8}, "spread_across_methods_in_powers_of_ten": 3.2, "in_ωB97M-V": {"set_by": "the products' parting", "ΔH_kJ_per_mol": 452, "log10_of_the_prefactor_of_exp(−ΔH/RT)_per_s": 17.4}}, "300 °C": {"log10_of_the_rate_per_s": {"ωB97M-V": -23.9, "PBE0-D3(BJ)": -21.5, "r²SCAN-D4": -21.2, "ωB97M(2)": -23.5, "CCSD(T)": -23.3}, "spread_across_methods_in_powers_of_ten": 2.7, "in_ωB97M-V": {"set_by": "the products' parting", "ΔH_kJ_per_mol": 453, "log10_of_the_prefactor_of_exp(−ΔH/RT)_per_s": 17.4}}, "400 °C": {"log10_of_the_rate_per_s": {"ωB97M-V": -17.8, "PBE0-D3(BJ)": -15.8, "r²SCAN-D4": -15.5, "ωB97M(2)": -17.4, "CCSD(T)": -17.3}, "spread_across_methods_in_powers_of_ten": 2.3, "in_ωB97M-V": {"set_by": "the products' parting", "ΔH_kJ_per_mol": 454, "log10_of_the_prefactor_of_exp(−ΔH/RT)_per_s": 17.5}}}, "species": [{"species": "BH(NMe2)2", "name": "bis(dimethylamino)borane", "formula": "C4H13BN2", "spin": "singlet", "starts_relaxed": {"by the learned potential": 32, "by DFT, until clearly higher": 1}, "in_PBE0-D3(BJ)": {"bonds_to_the_centre": [{"ligand": "H", "count": 1, "distances_Å": {"B–H": 1.202}, "bond_order": 0.95, "relaxed_force_constant_N_per_m": 356, "ligand's_intrinsic_charge_e": -0.02}, {"ligand": "NMe2", "count": 2, "distances_Å": {"B–N": 1.416}, "bond_order": 1.23, "relaxed_force_constant_N_per_m": 583, "ligand's_intrinsic_charge_e": -0.07}], "angles_degrees": {"H–B–N": [116], "N–B–N": [127]}, "centre's_charge_e": {"intrinsic": 0.15, "Bader": 2.11}, "dipole_moment_D": 1.07, "highest_filled_level_eV": -5.86, "orbital_gap_eV": 5.67, "zero_point_energy_kJ_per_mol": 472.2, "entropy_at_298_K_J_per_mol_K": 385, "strongest_harmonic_infrared_bands_[cm⁻¹,km/mol]": [[1446, 131], [1584, 406], [2564, 141], [2994, 343], [3033, 154]], "atoms_Å": "B 0.000 0.000 0.000; H -0.012 0.776 0.917; C 0.027 -2.505 -0.504; N -0.247 -1.356 0.321; C -0.785 -1.712 1.610; H -0.885 -2.965 -0.908; H 0.680 -2.245 -1.333; H 0.538 -3.272 0.089; H -0.899 -0.821 2.225; H -0.125 -2.416 2.133; H -1.769 -2.191 1.519; C 0.782 1.882 -1.410; N 0.259 0.545 -1.281; C 0.014 -0.082 -2.554; H 0.874 2.342 -0.428; H 0.124 2.505 -2.029; H 1.773 1.885 -1.881; H -0.629 -0.952 -2.445; H -0.496 0.623 -3.221; H 0.938 -0.393 -3.060"}}, {"species": "B(NMe2)2", "name": "bis(dimethylamido)boron", "formula": "C4H12BN2", "spin": "doublet", "⟨S²⟩_in_ωB97M-V": 0.752, "starts_relaxed": {"by the learned potential": 32, "by DFT, until clearly higher": 1}, "in_PBE0-D3(BJ)": {"bonds_to_the_centre": [{"ligand": "NMe2", "count": 2, "distances_Å": {"B–N": 1.402}, "bond_order": 1.27, "relaxed_force_constant_N_per_m": 597, "ligand's_intrinsic_charge_e": -0.07}], "angles_degrees": {"N–B–N": [130]}, "centre's_charge_e": {"intrinsic": 0.14, "Bader": 1.55}, "centre's_intrinsic_spin_population": 0.91, "dipole_moment_D": 1.54, "highest_filled_level_eV": -4.62, "orbital_gap_eV": 4.05, "zero_point_energy_kJ_per_mol": 443.4, "entropy_at_298_K_J_per_mol_K": 392, "strongest_harmonic_infrared_bands_[cm⁻¹,km/mol]": [[1171, 118], [1442, 99], [1593, 358], [2999, 352], [3041, 149]], "atoms_Å": "B 0.000 0.000 0.000; C -2.283 0.963 0.048; N -1.232 0.177 0.646; C -1.625 -0.465 1.880; H -1.943 1.362 -0.906; H -2.570 1.802 0.693; H -3.179 0.355 -0.126; H -2.582 -0.983 1.745; H -0.886 -1.205 2.181; H -1.754 0.254 2.698; C 1.622 -0.373 1.903; N 1.231 -0.434 0.513; C 2.283 -0.893 -0.360; H 0.882 0.170 2.487; H 1.749 -1.371 2.341; H 2.579 0.152 2.002; H 1.945 -0.851 -1.394; H 2.569 -1.927 -0.130; H 3.180 -0.269 -0.259"}}, {"species": "H", "name": "hydrogen atom", "formula": "H", "smiles": "[H]", "spin": "doublet", "⟨S²⟩_in_ωB97M-V": 0.75}], "run_times": ["search over shapes, conformers and spins, with the learned potential OrbMol-v2, 2 runs (19 to 20 atoms): 49 to 60 s each on 4 vCPUs (AMD EPYC).", "PBE0-D3(BJ) relaxations and vibrations, in the DFT code, 2 runs (19 to 20 atoms): 73 to 105 s each on 8 vCPUs (AMD EPYC).", "single points in four functionals, with PBE0's charges and bond orders, in the DFT code, 2 runs (19 to 20 atoms): 53 to 87 s each on 8 vCPUs (AMD EPYC).", "PBE0-D3(BJ) relaxations and vibrations, in the DFT code (1 atoms): 4 s on 4 vCPUs (Intel Xeon).", "single points in four functionals, with PBE0's charges and bond orders, in the DFT code (1 atoms): 7 s on 4 vCPUs (Intel Xeon).", "CCSD(T) in a triple-zeta basis, and MP2 in a quadruple-zeta one, in the DFT code, 2 runs (19 to 20 atoms): 220 to 1,073 s each on 16 vCPUs (AMD EPYC).", "CCSD(T) in a triple-zeta basis, and MP2 in a quadruple-zeta one, in the DFT code (1 atoms): 2 s on 4 vCPUs (AMD EPYC).", "PBE0-D3(BJ) single points of the two unrelaxed fragments, in the DFT code (19 atoms): 8 s on 4 vCPUs (AMD EPYC)."]}